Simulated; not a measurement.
{"formula": "Rb2LuSi4O10F", "space_group": "P2_1/m", "property": "vacancy", "of": {"defect": "Lu vacancy", "charge": 0}, "method": {"name": "r²SCAN supercell, relaxed in a fixed cell", "program": "dft", "known_error": "In 25 pure metals the vacancy's energy was 0.3 eV from the measured one on average and up to 1.1 eV off, and five vacancies other than O's in compounds with a gap were 0.2 to 1.1 eV too low; no alloy or metallic compound was checked, and of magnetic compounds only two oxides, whose O vacancies were 0.3 and 0.9 eV too high."}, "notes": ["Only the neutral defect was calculated, though in a crystal with a gap a charged one may cost less.", "The remaining notes are on the crystal's structure and ground state.", "The gap in r²SCAN is typically 20 to 30% too narrow, by our tests."], "structure": {"cell": {"a": 11.683, "b": 8.537, "c": 11.854, "beta": 111.74}, "sites": [["Rb", "2e", 0.0021, 0.25, 0.4698], ["Rb", "2e", 0.0827, 0.25, 0.08], ["Rb", "2e", 0.4641, 0.25, 0.0302], ["Rb", "2e", 0.5551, 0.25, 0.4487], ["Lu", "4f", 0.2938, 0.0034, 0.7098], ["Si", "4f", 0.0172, 0.0688, 0.7542], ["Si", "4f", 0.224, 0.5675, 0.9638], ["Si", "4f", 0.2448, 0.0669, 0.3835], ["Si", "4f", 0.3866, 0.5625, 0.2281], ["O", "2e", 0.2775, 0.25, 0.3664], ["O", "2e", 0.5975, 0.25, 0.7836], ["O", "2e", 0.8183, 0.25, 0.0363], ["O", "2e", 0.9704, 0.25, 0.7466], ["O", "4f", 0.094, 0.0293, 0.8987], ["O", "4f", 0.096, 0.0335, 0.6734], ["O", "4f", 0.1054, 0.0419, 0.2831], ["O", "4f", 0.2563, 0.0239, 0.5166], ["O", "4f", 0.2734, 0.5039, 0.1044], ["O", "4f", 0.3204, 0.5394, 0.9011], ["O", "4f", 0.3418, 0.5345, 0.3424], ["O", "4f", 0.4903, 0.53, 0.7533], ["F", "2e", 0.3212, 0.25, 0.7498], ["F", "2e", 0.732, 0.25, 0.3228]], "relaxed_in": "r²SCAN", "starting_structure": "a measured one from the Crystallography Open Database"}, "values": {"formation_energy_with_its_atom_put_in_its_element_eV": null, "element_as": null, "change_of_net_moment_muB": null}, "ground_state": {"method": "r²SCAN", "program": "dft", "energy_above_hull_meV_per_atom": 0, "magnetic_order": "none"}, "notes_on_the_results": {"notes": ["Its energy isn't settled. Of the 40 atoms over 5.0 Å away, it moves 5 by more than the 0.5 Å that is allowed. The largest such move is O's 1.09 Å, so the supercell may be too small for it, or the crystal unstable. With the atom put back, the supercell doesn't return to the crystal's state, but stays 2.24 eV above it. In a supercell of 72 atoms that repeats every 8.5 Å, the calculation gave 14.61 eV for the vacancy, against hcp Lu (space group P6_3/mmc, ferromagnetic in r²SCAN, unlike the real metal; the moments lower that metal by about 25 meV per Lu atom). Relaxed again without the vacancy, the supercell stays 2.24 eV above the undistorted crystal, so the vacancy is set against the undistorted one, with only 0.05 eV taken off for that. The cell's net moment changed by 1.00 μB. A lone vacancy's energy in this crystal may be very different, so nothing here counts as a value. A learned potential (PET-OMat) gave DFT its first guess. Eight further starting structures for DFT had a new bond between two of the vacancy's anions, or one anion moved into the empty site. One of the second kind gave the lowest form."]}, "run_times": {"this_property": ["The learned potential PET-OMat, relaxations of a supercell with a vacancy (71 atoms, 1 defect position): 3.5 min on 16 vCPUs (AMD EPYC).", "r²SCAN relaxation in a fixed cell, 21 runs (9 k-points): from 51 s (71 atoms, 9 steps) to 7.7 min (71 atoms, spin-polarised, 10 steps) on 16 vCPUs, summing to 68 min.", "r²SCAN single point, 25 runs: from 11 s (72 atoms, 18 k-points) to 2.1 min (71 atoms, 9 k-points, spin-polarised) on 16 vCPUs, summing to 29 min.", "Together these used 27 vCPU-hours.", "Its runs, timed or not, include those on the perfect crystal, but not any shared ones behind its element's energy."]}}